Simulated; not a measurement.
{"property": "binding energies and charge levels of a defect pair", "host": "β-Ga₂O₃", "formula": "Ga2O3", "space_group": "C2/m", "defect": "Cl on a site of O next to Ti on a site of Ga", "symbol": "Cl_O–Ti_Ga", "method": "The defects' values and the gaps are calculated by DFT, and not measured. The main ones are the hybrid HSE06's, with PBE0's and r²SCAN's beside them where those were obtained. The program is the DFT code, a plane-wave PAW code, at 420 eV, with one mean-value k-point in each supercell. In every functional the cell is held at r²SCAN's lattice, and the host's sites and the distances between them are r²SCAN's. At each charge r²SCAN relaxed many starts in the small cell (sites, bonds made or broken, spins and random moves), and the best of those in the main cell. HSE06 then relaxed the best few at the charges that might be stable, with further starts where a carrier might settle on one atom. PBE0, whose gap is wider, relaxed HSE06's lowest states again. Charged cells have Kumagai and Oba's correction (Phys. Rev. B 89, 195205), by our own code, with the static permittivity. Band edges are the perfect crystal's in the same functional, a hybrid's from a coarse mesh plus r²SCAN's change to a fine one, and they aren't shifted to the measured gap. As a check of the size, r²SCAN's lowest structures were relaxed again in the large cell. There is no spin–orbit coupling, dispersion term or vibrational energy. Each run's spin is collinear and fixed. Open shells with no net spin were tried only on dangling bonds in a covalent crystal, or where some moments had turned over by themselves. Holes on separate anions were mostly tried only with parallel spins, so their net spin is undecided.", "known_error": "Against 60 measured levels of pairs, most of them in Si and none a deep one in an oxide, this method's HSE06 missed by 0.09 eV on average and by at most 0.42, so close levels or spins may be in the wrong order, and 14 of the 60 came out metastable or at or beyond a band's edge. Against 18 measured binding energies HSE06 missed by 0.21 eV on average and by at most 0.74, nearly always binding too strongly. Other functionals' values weren't checked against measurements. Levels in wide-gap oxides and nitrides are probably less sure, since they move with the share of exact exchange. The large cell moved about 95% of r²SCAN's levels and bindings by 0.09 eV or less, though it tends to move a layered host's further. Searching 61 defects again, with three times the random moves, found a lower state in HSE06 for 5 of them, by 0.2 to 0.5 eV, and at 7 of 183 stable charges.", "definitions": "The two parts are nearest neighbours of their kinds of site, and an interstitial lies beside its partner or on an atom beside it. A binding energy is the separate parts' energy less the pair's, so it's positive where they attract. At a fixed charge the parts share it in the cheapest way that their counted states allow, which may leave a hole (h⁺) or an electron (e⁻) to the crystal. At a given Fermi level each has its own stable charge, and electrons come and go at that level. A neutral defect is the lowest of its neutral state and its charged ones with their carriers given to the crystal, at the band's edge or self-trapped. Each charge has the lowest sites, shape and spin that were found for it, so a level may join states on unlike sites. Levels are thermodynamic. Stable charges, structures and unlabelled values are HSE06's. A level at or just beyond an edge is of a localised state, and may lie inside the real gap, above all where HSE06's is too narrow. Another functional's values are for the same charges, from its own valence band, and may lie outside its own gap. They're left out where no such state was obtained in it, or its lowest isn't counted. A state isn't counted if a carrier has over 30% of its weight spread on the far half of the atoms, so shallow, hydrogen-like levels are missing, and such a donor or acceptor shows as charged across the gap. Nor is one in which the host breaks down at an extreme charge, by joining its anions with more holes than the parts bring or by further atoms leaving their sites, though most that have a milder charge's shape do count, as do most pairs with v_O at +2. Such states weren't searched in full. A state's energy is its cell's less the perfect cell's, with its electrons exchanged at the valence band's top and no reservoir for its atoms. Its nearest atoms are in Å from its middle. An atom's moment is the spin in its share of the cell, which can be a neighbour's dangling bond's. A small v is a vacancy.", "band_gap_eV": {"HSE06": 4.18, "PBE0": 4.9, "r2SCAN": 3.03}, "binding_energies": {"at_fixed_charge": [{"reaction": "Cl_O(+1) + Ti_Ga(+1) → Cl_O–Ti_Ga(+2)", "binding_eV": {"HSE06": -0.67, "PBE0": -0.67, "r2SCAN": -0.64, "r2SCAN_in_the_large_cell": -0.64}}, {"reaction": "Cl_O(+1) + Ti_Ga(0) → Cl_O–Ti_Ga(+1)", "binding_eV": {"HSE06": -0.04, "PBE0": -0.04, "r2SCAN": -0.02, "r2SCAN_in_the_large_cell": -0.02}}], "by_fermi_level_in_HSE06": [{"fermi_level": "the host's own trapped hole's", "reaction": "Cl_O(+1) + Ti_Ga(+1) → Cl_O–Ti_Ga(+2)", "binding_eV": {"HSE06": -0.67}}, {"fermi_level": "mid-gap", "reaction": "Cl_O(+1) + Ti_Ga(+1) → Cl_O–Ti_Ga(+2)", "binding_eV": {"HSE06": -0.67}}, {"fermi_level": "the conduction band's bottom", "reaction": "Cl_O(+1) + Ti_Ga(0) → Cl_O–Ti_Ga(+1)", "binding_eV": {"HSE06": -0.04}}], "between_neutral_defects_in_HSE06": {"binding_eV": {"HSE06": -0.04}, "with_their_carriers_in_the_crystal": ["Cl_O–Ti_Ga(+1)", "Cl_O(+1)"]}, "further_apart_in_r2SCAN": {"charge": 2, "about": "Some pairings beyond nearest neighbours, on the nearest pair's kinds of site, each relaxed once at its spin, with no search. A negative energy means that it's bound more strongly.", "pairings": [{"sites_apart_Å": 3.53, "energy_above_the_nearest_pair_eV": {"r2SCAN": -0.34}}, {"sites_apart_Å": 3.65, "energy_above_the_nearest_pair_eV": {"r2SCAN": -0.39}}, {"sites_apart_Å": 4.4, "energy_above_the_nearest_pair_eV": {"r2SCAN": -0.31}}]}}, "stable_charges_in_HSE06": [2, 1], "charge_transition_levels": [{"transition": "(+2/+1)", "above_valence_band_eV": {"HSE06": 2.89, "PBE0": 3.27, "r2SCAN": 2.37, "r2SCAN_in_the_large_cell": 2.37}, "below_conduction_band_in_HSE06_eV": 1.29}], "parts_alone": {"Cl_O": {"stable_charges_in_HSE06": [1], "charge_transition_levels": []}, "Ti_Ga": {"stable_charges_in_HSE06": [1, 0], "charge_transition_levels": [{"transition": "(+1/0)", "above_valence_band_eV": {"HSE06": 3.52, "PBE0": 3.9, "r2SCAN": 2.99, "r2SCAN_in_the_large_cell": 2.99}, "below_conduction_band_in_HSE06_eV": 0.66}]}}, "states": [{"method": "HSE06", "charge": 2, "stable_for_fermi_levels_eV": [0.0, 2.89], "net_spin_μB": 0, "structure": "One Ti lies 0.31 Å from a 6-fold site of Ga, with 5 O at 1.83 to 2.08 Å and 1 Cl at 2.45 Å. One Cl lies 0.36 Å from a 3-fold site of O, with 2 Ga at 2.29 to 2.40 Å, 1 Ti at 2.45 Å and 5 O at 2.84 to 2.87 Å. Those two atoms are 2.45 Å apart.", "energy_eV": {"HSE06": 763.05}, "of_which_Kumagai_Oba_correction_eV": 0.781, "nearest_atoms": ["Ti -0.37 0.86 0.78", "Cl 0.37 -0.86 -0.78", "O -0.50 2.15 2.08", "O -0.01 2.15 -0.53", "O -2.16 0.64 0.26", "O 1.59 0.69 1.27", "O -0.46 -0.84 1.97", "Ga -0.59 -0.88 -2.87", "Ga -0.33 -2.57 0.76"], "next_state_found": {"method": "HSE06", "higher_by_eV": {"HSE06": 0.06}, "net_spin_μB": 0, "structure": "One Cl lies 0.37 Å from a 3-fold site of O, with 2 Ga at 2.36 to 2.37 Å, 1 Ti at 2.72 Å and 8 O at 2.87 to 2.99 Å. One Ti lies between the sites, with 6 O at 1.81 to 2.34 Å and 1 Cl at 2.72 Å. A 4-fold site of Ga is empty, 1.58 Å from the Cl and 1.14 Å from the Ti. Those two atoms are 2.72 Å apart."}}, {"method": "HSE06", "charge": 1, "stable_for_fermi_levels_eV": [2.89, 4.18], "net_spin_μB": 1, "structure": "One Cl lies 0.39 Å from a 3-fold site of O, with 2 Ga at 2.28 to 2.39 Å, 1 Ti at 2.39 Å and 5 O at 2.82 to 2.93 Å. One Ti lies on a 6-fold site of Ga, with 5 O at 1.93 to 2.16 Å and 1 Cl at 2.39 Å. Those two atoms are 2.39 Å apart. Its largest moments, in μB, are 0.89 on Ti.", "energy_eV": {"HSE06": 765.943}, "of_which_Kumagai_Oba_correction_eV": 0.245, "nearest_atoms": ["Cl 0.36 0.85 -0.76", "Ti -0.36 -0.85 0.76", "O -2.23 -0.71 0.27", "O 0.03 -2.33 -0.51", "O -0.47 -2.34 2.11", "O 1.60 -0.73 1.33", "O -0.47 0.88 2.05", "Ga -0.61 0.80 -2.82", "Ga -0.37 2.49 0.83"], "next_state_found": {"method": "HSE06", "higher_by_eV": {"HSE06": 0.51}, "net_spin_μB": 1, "structure": "One Cl lies 0.34 Å from a 4-fold site of O, with 3 Ga at 2.36 to 2.49 Å, 1 Ti at 2.43 Å and 8 O at 2.80 to 2.94 Å. One Ti lies on a 6-fold site of Ga, with 5 O at 1.95 to 2.13 Å and 1 Cl at 2.43 Å. Those two atoms are 2.43 Å apart. Of the host's other atoms, these have drawn together: Ga–Ga from 3.62 to 2.81 Å and Ga–O from 3.30 to 2.09 Å. Its largest moments, in μB, are 0.89 on Ti."}}, {"method": "HSE06", "charge": 0, "stable_for_fermi_levels_eV": null, "net_spin_μB": 0, "structure": "One Cl lies 0.38 Å from a 3-fold site of O, with 2 Ga at 2.28 to 2.39 Å, 1 Ti at 2.37 Å and 5 O at 2.83 to 2.91 Å. One Ti lies on a 6-fold site of Ga, with 5 O at 1.96 to 2.16 Å and 1 Cl at 2.37 Å. Those two atoms are 2.37 Å apart.", "energy_eV": {"HSE06": 771.572}, "of_which_Kumagai_Oba_correction_eV": 0}], "search": {"charges_tried": [0, 1, 2, 3, 4, 5, 6], "r2SCAN_relaxations_in_the_small_cell": 414, "r2SCAN_relaxations_in_the_main_cell": 25, "HSE06_relaxations": 10}, "host_crystal": {"lattice": "relaxed in r²SCAN", "primitive_cell_Å": ["0.0000 3.0389 0.0000", "-1.3883 0.0000 5.6397", "6.1273 -1.5195 0.0024"], "atoms_Å": ["Ga 0.7000 0.0000 1.6630", "Ga 4.0390 1.5195 3.9792", "Ga 3.9246 0.0000 1.0480", "Ga 0.8144 1.5195 4.5941", "O 1.1667 0.0000 3.4363", "O 3.5723 1.5195 2.2059", "O 2.0360 0.0000 0.3591", "O 2.7030 1.5195 5.2830", "O 5.0319 0.0000 4.2674", "O -0.2929 1.5195 1.3748"], "static_permittivity_in_r2SCAN_xx_yy_zz": [10.2, 10.4, 12.2], "supercells": {"small": {"atoms": 80, "nearest_image_Å": 9.5}, "main": {"atoms": 170, "nearest_image_Å": 12.6, "matrix": [[-2, -2, -1], [-4, 1, 0], [1, -1, -2]], "k_point": [0.23, -0.188, -0.083]}, "large": {"atoms": 340, "nearest_image_Å": 16.3}}}, "notes_on_the_results": {"notes_with_values_in_HSE06_unless_they_name_another_method": ["In HSE06 the host traps a hole by itself, 0.24 eV from the band's edge, so a further one that a defect holds no more than 0.05 eV deeper isn't counted."]}, "run_times": ["search of many r²SCAN relaxations, four at a time, in the small cell, 11 runs (80 atoms): 840 to 2,400 s each on 16 vCPUs (AMD EPYC).", "r²SCAN relaxation, in the main cell, 30 runs: 52 to 418 s each on 8 vCPUs (AMD EPYC).", "HSE06 band edges, in the primitive cell (10 atoms): 16 s on 32 vCPUs (AMD EPYC).", "r²SCAN band edges, in the primitive cell, 2 runs (10 atoms): 4 to 44 s each on 32 vCPUs (AMD EPYC).", "HSE06 relaxation, in the main cell, 11 runs: 7 to 20 s each on one H100.", "r²SCAN relaxation, in the large cell: 58 s on 32 vCPUs (AMD EPYC).", "r²SCAN relaxation, in the large cell, 3 runs: 7 to 10 s each on one H100.", "PBE0 relaxation, in the main cell, 4 runs: 6 to 12 s each on one H100.", "PBE0 band edges, in the primitive cell (10 atoms): 13 s on 32 vCPUs (AMD EPYC)."]}